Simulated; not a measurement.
{"formula": "VO(PO4)", "space_group": "Cc", "property": "large polarons", "method": {"name": "r²SCAN, by Fröhlich's model and Feynman's solution of it, from the band masses, the Born charges and the vibrations at Γ", "program": "dft", "known_error": "In our tests on six simple semiconductors and halides, the electrons' coupling lay within 20% of the value that follows from measurements in five (listed by Devreese, arXiv:cond-mat/0004497) and was half of it in CuCl (whose measured phonon we took from memory), and holes, edges of d or f bands and compounds of Pb, Bi or Po weren't tested."}, "notes": ["Masses are in electron masses, at the polar phonons' energy from each band edge, and α is the Fröhlich coupling. The model leaves out short-range forces, which can trap a carrier whatever its α.", "Here k is in the reciprocal vectors of the cell that is given.", "The remaining notes are on the crystal's structure and ground state.", "In our tests on thirteen oxides of pentavalent V, the gap in r²SCAN was from 13% narrower than the measured one to 30% wider, and more often wider."], "values": {"electron_frohlich_coupling": 3.18, "electron_polaron_binding_meV": 302, "electron_polaron_mass_m_e": 6.5, "hole_frohlich_coupling": null, "hole_polaron_binding_meV": null, "hole_polaron_mass_m_e": null, "mean_longitudinal_polar_phonon_meV": 91}, "structure": {"cell": {"a": 7.241, "b": 6.946, "c": 7.253, "beta": 116.2}, "sites": [["V", "4a", 0, 0.2308, 0], ["P", "4a", 0.2084, 0.3753, 0.7094], ["O", "4a", 0.0482, 0.4936, 0.0433], ["O", "4a", 0.0989, 0.2445, 0.7983], ["O", "4a", 0.1932, 0.1548, 0.1932], ["O", "4a", 0.3059, 0.2461, 0.6056], ["O", "4a", 0.3739, 0.4956, 0.8789]], "relaxed_in": "r²SCAN", "starting_structure": "a calculated one from the Materials Project"}, "ground_state": {"method": "r²SCAN", "program": "dft", "energy_above_hull_meV_per_atom": 0, "magnetic_order": "none"}, "notes_on_the_results": {"notes": ["ε∞ is 4.25 and ε₀ is 12.2, and 1/ε∞ − 1/ε₀, as a mean over directions, is 0.152. The longitudinal polar modes that screen most lie between 52 and 147 meV.", "Electrons, at Γ: the conductivity mass is 3.1, and α uses ⟨√m⟩² = 2.7. Summed over the polar modes, α is 3.18, and with a mean phonon of 91 meV the length √(ħ/2mω) is 3.9 Å. The polaron is bound by 302 meV, and its mass is 6.5. By direction and band, the masses run from about 1.3 to 5.1 or more, so one mass stands for them only roughly. So heavy a carrier, with so short a length, may really be a small polaron, which this model doesn't describe.", "Holes, at the zone-boundary point k = (0.5, 0.5, −0.5): the conductivity mass is 3.2, and α uses ⟨√m⟩² = 3.1. Summed over the polar modes, α is 3.38, and with a mean phonon of 91 meV the length √(ħ/2mω) is 3.7 Å. The polaron is bound by 321 meV, and its mass is 7.6. With the band's anisotropy, the coupling adds to the polaron's mass, to first order, as α = 3.91 would in a round band. By direction and band, the masses run from about 1.6 to 7.7 or more, so one mass stands for them only roughly. So heavy a carrier, with so short a length, may really be a small polaron, which this model doesn't describe. None of these numbers for the holes counts as a value, since in r²SCAN another valley at Γ, or a flat stretch of the band, lies within 0.05 eV of their edge, and the model leaves that out.", "Each band within 0.12 eV of an edge is calculated out to 0.4 Å⁻¹ from it, and interpolated smoothly between the calculated directions. The conductivity mass is from the carriers' mean squared speed in those bands, by Boltzmann's weights. Their kT is set to two fifths of the phonons' energy, so that a parabolic band's current would be carried at that energy.", "For the coupling and the range of masses, a band is taken as a parabola in each direction, which understates α and the polaron's mass where it flattens further out. Where it doesn't reach the phonons' energy, the parabola is fitted where it comes nearest to that, and is rough. In the coupling, a split-off band counts by its Boltzmann factor at 300 K, or is left out if it's over 0.04 eV away and flat in some direction. A polaron's mass is the conductivity mass times the factor that Feynman's whole solution gives for the ellipsoid that best fits its band."]}, "run_times": {"this_property": ["r²SCAN DFPT Γ-point phonons, permittivity and Born charges with their ground state (14 atoms, 96 k-points, further k-points of its own for the field's response): 2.8 min on 4 vCPUs (Intel Xeon 6975P-C).", "r²SCAN single point with band energies, 2 runs (14 atoms, 75 k-points): 6 s (bands at 189 k-points) and 9 s (bands at 105 k-points) on 16 vCPUs (AMD EPYC).", "r²SCAN single point with band energies, 5 runs (14 atoms, 75 k-points): from 10 s (bands at 5 k-points) to 13 s (bands at 17 k-points) on 4 vCPUs (AMD EPYC), summing to 58 s.", "r²SCAN single point with band energies, 4 runs (14 atoms, 75 k-points, bands at 17 k-points): 12 to 22 s each on 4 vCPUs (Intel Xeon), summing to 74 s.", "Together these used 24 vCPU-minutes."]}}